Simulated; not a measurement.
{"material": "amorphous SiO₂/largely crystalline HfO₂ with an oxide layer of 50% Mo and 50% Pr", "family": "dipole layers between amorphous silica and largely crystalline hafnia", "design": {"dopant": "Pr", "codopant": "Mo", "share": 50}, "added_cations_1e14_per_cm2": {"Mo": 3.63, "Pr": 3.63}, "method": "Learned potentials made this structure. NEP89 quenched the two films, and PET-MAD relaxed them, and then, with every mass set to 25 u, melted the middle of the stack at 5000 K, held it at 3200 K for 4.5 ps, cooled it to 1400 K in 9 ps and then to 100 K, and relaxed it. r²SCAN in our DFT code at 500 eV (PAW, Γ point, dipole correction) then relaxed it for up to 12 steps, towards 0.12 eV/Å. Atoms tagged 0 stayed where the potentials put them, and those tagged 2 moved as one body. The undoped stacks' and crystalline oxides' values were calculated beforehand in our DFT code, with the same PAW files. A threshold shift is the vacuum step of a blank, which is the same stack with a layer of HfO₂, less this stack's. The learned potential is poor for open 4f shells, so it melted La in place of Pr, and only the DFT relaxation tells the two apart. There Pr is trivalent, with its 4f electrons held in the core, so their levels are left out of the gap.", "check_against_measurements": "This method missed its check: for six elements, differences between mean shifts were 0.32 V off, where 0.25 was allowed and predicting no change gives 0.44. That supports a large change's direction, and not its size. The other quantities are unchecked. No measured shift was compared for Mo. No measured shift was compared for Pr.", "limits": "There is no silicon channel, gate metal or fixed charge, and the layer was put at the interface by hand. The potentials have no explicit long-range electrostatics. PET-MAD's energies favour large dipoles more than r²SCAN's do, so it probably exaggerates differences between layers. The slab's free faces can set its gap. The melt's height is fixed by an assumed volume for each oxide, which the added thickness mostly repeats.", "note": "This is one small glass. Its step scatters from glass to glass by 0.6 to 1.2 V, depending on the layer, so only the mean of many is a prediction. A state's shares are as our DFT code divides it among the atoms, and another division would give other shares.", "caution": "Some of these results are doubtful; see the notes after them.", "zero_of_the_shifts": "The blank only adds HfO₂ to HfO₂, which should shift nothing, yet its vacuum step lies 0.26 ± 0.05 V from that of the stack with no layer, for an unknown cause. So the zero of these shifts is unsure by about that much, and those from the blank were mostly more negative than the measured ones.", "threshold_shift_of_all_cells_V": {"mean": -0.447, "standard_error": 0.077, "cells": 127, "mean_from_the_stack_with_no_layer": -0.185}, "r2SCAN": {"vacuum_step_hafnia_less_silica_eV": -0.85, "slab_gap_eV": 2.588, "highest_filled_state_shares": {"O": 0.95, "Si": 0.0, "Hf": 0.05, "Pr": 0.0, "Mo": 0.0}, "lowest_empty_state_shares": {"O": 0.39, "Si": 0.01, "Hf": 0.01, "Pr": 0.05, "Mo": 0.55}, "threshold_shift_V": -1.046, "largest_force_left_eV_per_angstrom": 0.097, "dopants": {"Mo": {"effective_coordination_number": 4.18, "oxygen_bond_angstrom": 1.805, "share_of_its_oxygens_on_Si": 0.17, "share_of_its_oxygens_on_Hf": 0.28}, "Pr": {"effective_coordination_number": 5.6, "oxygen_bond_angstrom": 2.442, "share_of_its_oxygens_on_Si": 0.1, "share_of_its_oxygens_on_Hf": 0.55}}, "Si_O_Si_bridges": 46, "oxygens_on_one_Si": 4, "O_O_bonds": 0}, "structure_from_the_learned_potentials": {"cell_angstrom": [10.5, 10.5, 30.0], "elements": "O O O O Si Si O Si Si Si Si O O Si O O O O Si O O O Si O O O Si Si O Si Si Si Si O O O O Si O O O Si O Si O O O O Si O O O O O O Si Si O Si O O O O O Si O O O O Si O O Hf O O O O O O O O O O O O O O Hf O Hf O Hf O O Hf O O O O O Hf Hf O Hf O O O O O Hf O Hf Hf Hf O Hf O Hf O Hf O O O O O O Hf Hf Hf O Hf O O O Hf Hf Hf O O O O Hf Hf O O O O Pr Pr O Mo O Mo O O O Mo O O O O O Mo O O O Pr O Pr O", "tags": "11100110101111110100100100100100010101110111101110000011010011101010010111211112112221122211221212112121222222211222121212121112221211212112111211111111111111111111111111", "positions_angstrom": [[1.773, 4.379, 11.281], [8.776, 4.593, 14.875], [8.672, 4.389, 19.051], [1.158, 9.436, 7.237], [10.282, 9.322, 8.043], [5.713, 5.611, 12.509], [3.544, 0.2, 12.56], [3.871, 9.848, 6.551], [1.515, 3.493, 12.628], [7.702, 5.45, 6.503], [3.835, 0.207, 9.406], [3.714, 7.04, 10.435], [0.633, 6.435, 10.432], [9.51, 4.74, 13.446], [4.538, 8.368, 12.539], [8.436, 4.729, 12.235], [6.388, 6.367, 6.304], [0.859, 10.174, 12.025], [8.786, 3.986, 8.896], [4.925, 8.612, 6.381], [10.296, 4.27, 9.382], [4.45, 1.598, 8.873], [5.206, 7.167, 7.064], [8.744, 10.461, 11.532], [5.641, 7.363, 8.629], [8.546, 9.056, 5.463], [3.516, 7.2, 12.051], [4.771, 2.083, 7.36], [7.656, 3.997, 5.768], [1.165, 5.002, 9.889], [1.164, 9.407, 5.625], [3.706, 4.853, 7.96], [9.131, 0.048, 5.866], [4.802, 4.965, 9.17], [3.899, 6.18, 7.024], [7.802, 3.475, 10.103], [9.299, 10.493, 7.496], [7.47, 3.572, 11.669], [6.261, 10.402, 12.56], [4.124, 2.302, 15.706], [9.624, 7.906, 7.583], [10.078, 9.597, 11.225], [1.977, 7.489, 12.384], [7.751, 0.542, 12.663], [4.872, 9.975, 10.412], [0.422, 7.996, 5.217], [2.458, 0.477, 10.178], [6.139, 6.311, 11.08], [5.11, 6.43, 9.832], [3.931, 3.467, 7.128], [6.352, 2.299, 7.227], [4.395, 0.877, 6.316], [0.125, 0.099, 5.16], [2.744, 9.601, 5.367], [10.471, 6.027, 13.178], [2.171, 0.556, 11.762], [9.46, 7.758, 5.947], [10.478, 3.478, 13.126], [7.792, 2.586, 6.574], [8.871, 6.288, 5.727], [5.994, 4.015, 12.245], [7.638, 2.162, 12.457], [6.508, 6.184, 13.782], [8.246, 1.367, 5.584], [4.841, 9.868, 12.035], [8.867, 2.793, 7.785], [1.819, 2.031, 12.137], [2.251, 5.004, 8.658], [7.91, 5.144, 8.108], [0.489, 6.979, 11.968], [3.472, 9.816, 8.139], [10.38, 9.49, 9.641], [2.052, 2.509, 19.477], [3.234, 9.437, 21.189], [1.515, 9.452, 24.838], [8.534, 7.731, 19.22], [3.272, 7.699, 19.271], [2.279, 2.118, 17.431], [7.93, 2.471, 17.168], [6.757, 5.954, 24.84], [5.813, 2.445, 20.861], [6.849, 9.421, 17.358], [1.829, 7.702, 23.021], [9.572, 9.457, 24.788], [9.569, 5.961, 24.795], [7.448, 8.167, 15.027], [6.036, 7.7, 19.194], [5.61, 0.704, 24.409], [4.36, 4.211, 22.827], [8.202, 5.958, 23.318], [0.668, 3.433, 16.065], [4.649, 7.701, 20.723], [4.359, 0.704, 22.822], [7.085, 4.206, 23.024], [7.208, 6.008, 19.44], [7.084, 0.706, 23.024], [3.26, 5.963, 21.18], [4.315, 5.964, 24.786], [8.466, 5.947, 21.135], [5.78, 5.939, 20.94], [5.613, 4.206, 24.412], [4.694, 0.741, 20.735], [7.083, 7.706, 23.027], [4.72, 4.195, 20.702], [1.832, 0.704, 23.02], [9.612, 0.706, 22.834], [9.571, 2.456, 24.789], [6.758, 9.456, 24.84], [1.83, 4.208, 23.015], [2.947, 9.454, 23.304], [4.316, 9.457, 24.777], [9.871, 0.705, 20.722], [1.97, 9.391, 19.548], [0.367, 0.704, 24.415], [9.611, 4.208, 22.835], [5.609, 7.705, 24.413], [0.522, 2.469, 20.898], [0.368, 4.205, 24.416], [0.523, 5.927, 20.907], [0.365, 7.703, 24.419], [0.488, 9.451, 20.953], [1.514, 5.951, 24.838], [8.47, 9.488, 21.15], [1.514, 2.458, 24.832], [7.505, 6.161, 17.113], [5.971, 0.805, 18.946], [7.267, 2.492, 19.265], [2.95, 5.956, 23.307], [8.2, 9.456, 23.316], [4.317, 2.456, 24.776], [9.89, 4.21, 20.684], [6.758, 2.455, 24.836], [0.77, 0.699, 19.127], [3.337, 0.599, 19.238], [8.202, 2.455, 23.315], [9.879, 7.692, 20.701], [2.949, 2.457, 23.302], [5.779, 9.512, 20.881], [8.473, 2.499, 21.017], [9.612, 7.703, 22.834], [3.265, 2.413, 21.152], [2.044, 5.942, 19.508], [7.234, 9.407, 19.439], [4.359, 7.704, 22.824], [0.768, 4.179, 19.028], [1.659, 1.116, 15.044], [2.42, 3.722, 13.976], [9.862, 5.182, 16.987], [4.331, 0.259, 17.103], [0.783, 7.687, 19.124], [7.582, 9.741, 15.745], [9.245, 9.948, 16.343], [2.305, 2.615, 15.553], [1.988, 6.055, 17.35], [5.636, 4.717, 15.802], [2.492, 7.753, 15.144], [6.337, 6.329, 15.707], [8.606, 0.673, 19.116], [9.875, 8.136, 11.867], [8.249, 0.416, 14.188], [3.29, 4.206, 19.283], [10.476, 7.427, 16.231], [1.669, 7.695, 16.612], [2.163, 9.358, 17.373], [4.115, 5.844, 12.725], [6.118, 0.457, 15.523], [10.165, 1.349, 17.148], [5.096, 7.368, 16.195], [6.776, 2.735, 15.232], [6.132, 4.22, 19.097]]}, "structure_after_r2SCAN": {"cell_angstrom": [10.5, 10.5, 30.0], "elements": "O O O O Si Si O Si Si Si Si O O Si O O O O Si O O O Si O O O Si Si O Si Si Si Si O O O O Si O O O Si O Si O O O O Si O O O O O O Si Si O Si O O O O O Si O O O O Si O O Hf O O O O O O O O O O O O O O Hf O Hf O Hf O O Hf O O O O O Hf Hf O Hf O O O O O Hf O Hf Hf Hf O Hf O Hf O Hf O O O O O O Hf Hf Hf O Hf O O O Hf Hf Hf O O O O Hf Hf O O O O Pr Pr O Mo O Mo O O O Mo O O O O O Mo O O O Pr O Pr O", "tags": "11100110101111110100100100100100010101110111101110000011010011101010010111211112112221122211221212112121222222211222121212121112221211212112111211111111111111111111111111", "positions_angstrom": [[1.847, 4.495, 11.243], [9.083, 4.658, 14.85], [9.323, 4.542, 18.92], [1.158, 9.436, 7.237], [10.282, 9.322, 8.043], [5.866, 5.673, 12.531], [3.515, 0.097, 12.555], [3.871, 9.848, 6.551], [1.743, 3.562, 12.565], [7.702, 5.45, 6.503], [3.852, 0.199, 9.402], [3.789, 7.015, 10.464], [0.691, 6.531, 10.393], [9.75, 4.757, 13.393], [4.714, 8.375, 12.506], [8.653, 4.68, 12.208], [6.388, 6.367, 6.304], [0.75, 10.457, 12.006], [8.786, 3.986, 8.896], [4.925, 8.612, 6.381], [10.287, 4.331, 9.393], [4.45, 1.598, 8.873], [5.206, 7.167, 7.064], [8.654, 10.444, 11.304], [5.641, 7.363, 8.629], [8.546, 9.056, 5.463], [3.644, 7.229, 12.077], [4.771, 2.083, 7.36], [7.656, 3.997, 5.768], [1.168, 5.07, 9.873], [1.164, 9.407, 5.625], [3.706, 4.853, 7.96], [9.131, 0.048, 5.866], [4.821, 4.953, 9.153], [3.899, 6.18, 7.024], [7.826, 3.47, 10.112], [9.299, 10.493, 7.496], [7.591, 3.59, 11.692], [6.256, 10.537, 12.555], [4.599, 2.406, 15.412], [9.624, 7.906, 7.583], [10.082, 9.681, 11.187], [2.103, 7.591, 12.352], [7.8, 0.535, 12.542], [4.915, 10.003, 10.399], [0.422, 7.996, 5.217], [2.465, 0.408, 10.169], [6.235, 6.28, 11.04], [5.162, 6.404, 9.831], [3.931, 3.467, 7.128], [6.352, 2.299, 7.227], [4.395, 0.877, 6.316], [0.125, 0.099, 5.16], [2.744, 9.601, 5.367], [10.656, 6.066, 13.105], [2.198, 0.601, 11.743], [9.46, 7.758, 5.947], [10.729, 3.485, 13.13], [7.792, 2.586, 6.574], [8.871, 6.288, 5.727], [6.162, 4.066, 12.325], [7.778, 2.18, 12.481], [6.739, 6.276, 13.726], [8.246, 1.367, 5.584], [4.881, 9.895, 12.017], [8.867, 2.793, 7.785], [2.149, 2.148, 12.012], [2.251, 5.004, 8.658], [7.91, 5.144, 8.108], [0.616, 7.082, 11.931], [3.472, 9.816, 8.139], [10.444, 9.486, 9.628], [2.679, 2.627, 19.352], [3.901, 9.541, 21.041], [2.204, 9.563, 24.698], [9.187, 7.827, 19.1], [3.913, 7.805, 19.126], [2.936, 2.245, 17.28], [8.584, 2.592, 17.059], [7.446, 6.065, 24.701], [6.478, 2.545, 20.752], [7.578, 9.454, 17.283], [2.518, 7.812, 22.882], [10.261, 9.568, 24.649], [10.258, 6.072, 24.656], [7.94, 8.139, 14.972], [6.685, 7.797, 19.091], [6.299, 0.815, 24.27], [5.048, 4.322, 22.688], [8.89, 6.068, 23.179], [1.146, 3.484, 16.037], [5.296, 7.809, 20.585], [5.048, 0.815, 22.683], [7.774, 4.317, 22.886], [7.848, 6.108, 19.334], [7.773, 0.816, 22.885], [3.926, 6.071, 21.03], [5.004, 6.075, 24.646], [9.142, 6.055, 21.013], [6.436, 6.038, 20.824], [6.302, 4.316, 24.273], [5.342, 0.857, 20.587], [7.772, 7.817, 22.888], [5.371, 4.298, 20.566], [2.521, 0.815, 22.881], [10.3, 0.816, 22.695], [10.26, 2.566, 24.65], [7.447, 9.567, 24.701], [2.519, 4.319, 22.876], [3.636, 9.564, 23.165], [5.005, 9.568, 24.638], [10.52, 0.814, 20.584], [2.618, 9.497, 19.414], [1.056, 0.814, 24.276], [10.3, 4.319, 22.696], [6.298, 7.816, 24.274], [1.186, 2.574, 20.779], [1.056, 4.315, 24.277], [1.195, 6.039, 20.764], [1.054, 7.814, 24.28], [1.157, 9.564, 20.814], [2.202, 6.061, 24.7], [9.149, 9.592, 21.016], [2.203, 2.568, 24.692], [8.069, 6.247, 17.041], [6.549, 0.963, 18.77], [7.886, 2.574, 19.134], [3.639, 6.066, 23.168], [8.888, 9.567, 23.177], [5.006, 2.567, 24.637], [10.546, 4.324, 20.55], [7.447, 2.566, 24.697], [1.384, 0.82, 18.977], [3.927, 0.72, 19.127], [8.89, 2.566, 23.176], [10.546, 7.798, 20.565], [3.638, 2.568, 23.163], [6.437, 9.643, 20.738], [9.142, 2.61, 20.862], [10.301, 7.813, 22.695], [3.928, 2.534, 21.006], [2.699, 6.039, 19.362], [7.89, 9.492, 19.321], [5.048, 7.815, 22.685], [1.401, 4.281, 18.897], [2.088, 1.226, 14.941], [2.705, 3.849, 13.855], [10.398, 5.272, 16.899], [4.754, 0.506, 16.951], [1.425, 7.798, 18.964], [8.134, 9.757, 15.621], [9.826, 10.091, 16.031], [2.773, 2.727, 15.403], [2.589, 6.134, 17.204], [6.17, 4.758, 15.809], [3.002, 7.822, 15.003], [6.835, 6.392, 15.682], [9.223, 0.763, 18.988], [10.003, 8.243, 11.908], [8.533, 0.262, 13.928], [3.934, 4.31, 19.141], [11.03, 7.507, 16.156], [2.234, 7.777, 16.504], [2.783, 9.461, 17.22], [4.268, 5.894, 12.767], [6.682, 0.547, 15.586], [10.718, 1.419, 17.034], [5.588, 7.372, 16.252], [7.257, 2.807, 15.186], [6.774, 4.314, 18.978]]}, "notes_on_the_results": {"known_limit": "Where our DFT code holds a lanthanide's 4f shell in the core, it uses pslibrary's PAW files with an added f projector. That projector was set by agreement with VASP, so a repeat in VASP isn't wholly independent. "}, "run_times": ["melt and quench of 2 cells with the learned potential PET-MAD, 64 runs (170 atoms): 4,188 to 8,327 s each on 4 vCPUs (AMD EPYC).", "r²SCAN relaxation in our DFT code, 128 runs (170 atoms): 178 to 1,289 s each on 16 vCPUs (AMD EPYC, Intel Xeon).", "HSE06 single point in our DFT code, 4 runs (170 atoms): 519 to 1,327 s each on 16 vCPUs (AMD EPYC, Intel Xeon)."]}